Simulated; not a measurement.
{"formula": "Zn7Ga6", "space_group": "R-3m", "property": "relaxed structure and formation energy", "method": {"name": "r²SCAN", "program": "dft", "known_error": "On alloys and other crystals with few anions or none in our tests, it missed measured formation enthalpies by 0.05 eV per atom and volumes by 1.5% on average. Its competing phases and elements may have used any of our builds. Put on one zero, their energies agreed within 0.13 meV per atom in nine of ten, but about one magnetic run in fifty ended in another state."}, "notes": ["The hull is built from a list of measured and predicted phases of these elements, in the same method. Most of those were relaxed by a learned potential and then loosely by DFT, which in a few left the potential's cell as it was.", "The states at the Fermi level are averaged over about 0.1 eV.", "A label such as Zn1 counts that element's sites, in the structure's order.", "The formation energy is relative to hcp Zn and α-Ga.", "Our list of phases has no other structure of this formula, so none was compared."], "values": {"formation_energy_eV_per_atom": 0.115, "energy_above_hull_meV_per_atom": 115, "cohesive_energy_eV_per_atom": 1.99, "band_gap_eV": 0.0, "states_at_fermi_level_per_eV_per_atom": 0.31, "unenhanced_sommerfeld_coefficient_mJ_per_K2_per_mol_of_atoms": 0.72, "density_g_per_cm3": 6.85, "volume_Å3_per_atom": 16.34, "magnetic_order": "none", "dimensions_of_bonding": 3, "is_polar": false, "nearest_neighbours_Å": {"Zn–Zn": 2.54, "Ga–Ga": 2.62, "Zn–Ga": 2.77}, "neighbours": {"Zn1": "6 Zn at 2.75 Å and 6 Ga at 2.93 Å", "Zn2": "5 Zn (4 at 2.54 and 1 at 2.75 Å) and 5 Ga at 2.77 to 2.86 Å", "Ga1": "6 Zn (3 at 2.81 and 3 at 2.86 Å) and 9 Ga (3 at 2.93, 3 at 3.20 and 3 at 3.22 Å)", "Ga2": "6 Zn (3 at 2.82 and 3 at 2.93 Å) and 3 Ga at 2.94 Å", "Ga3": "7 Ga (1 at 2.62, 3 at 3.20 and 3 at 3.22 Å) and 6 Zn at 2.77 Å"}, "lowest_mixture_of_other_formulas": [{"formula": "Zn", "share_of_atoms": 0.538}, {"formula": "Ga", "share_of_atoms": 0.462}], "energy_above_that_mixture_meV_per_atom": 115}, "structure": {"cell": {"a": 5.079, "c": 28.526}, "sites": [["Zn", "3a", 0, 0, 0], ["Zn", "18h", 0.1667, 0.8333, 0.7482], ["Ga", "6c", 0, 0, 0.1657], ["Ga", "6c", 0, 0, 0.3363], ["Ga", "6c", 0, 0, 0.4541]], "relaxed_in": "r²SCAN", "before_relaxation": {"source": "a calculated one from the Alexandria database", "space_group": "R-3m", "cell": {"a": 5.186, "c": 28.734}, "sites": [["Zn", "3a", 0, 0, 0], ["Zn", "18h", 0.1654, 0.8346, 0.7446], ["Ga", "6c", 0, 0, 0.1661], ["Ga", "6c", 0, 0, 0.3459], ["Ga", "6c", 0, 0, 0.4532]]}}, "notes_on_the_results": {"notes": ["DFT reaches this structure both by itself and after a learned potential has taken the relaxation's first steps. No distortion of lower symmetry was looked for, except any that an order of spins or orbitals brings, so the crystal may be unstable against one.", "No lower state came from starting with parallel spins."]}, "run_times": {"relaxation_and_ground_state": ["The learned potential PET-MAD, first guess at the structure, which DFT may not use (13 atoms): 8 s on 4 vCPUs (AMD EPYC).", "r²SCAN single point, 6 runs (13 atoms): from 9 s (49 k-points, spin-polarised) to 19 s (400 k-points) on 4 vCPUs (AMD EPYC), summing to 83 s.", "r²SCAN relaxation, 2 runs (13 atoms): 12 s (400 k-points, 5 steps) and 16 s (242 k-points, 9 steps) on 16 vCPUs (AMD EPYC).", "r²SCAN relaxation (13 atoms, 81 k-points, 7 steps): 17 s on 4 vCPUs (AMD EPYC).", "r²SCAN single point with band energies (13 atoms, 256 k-points, bands at 150 k-points): 12 s on 16 vCPUs (AMD EPYC).", "Together these used 18 vCPU-minutes."]}}